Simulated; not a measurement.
{"formula": "BaRh2Sb", "space_group": "R-3m", "property": "Bader charges", "method": {"name": "r²SCAN+rVV10, with Bader's analysis of the density", "program": "our DFT code", "known_error": "In our tests on over 100 crystals, our DFT code's and VASP's mean charges of an element differed by 0.01 e in the median, and by about 0.3 e at most, in perchlorates, where our DFT code's match a calculation with all the electrons."}, "notes": ["A Bader charge is not an oxidation state: in a salt it's usually smaller, and in an alloy it also counts how the atoms share the space.", "Our own script averages the atoms' charges, and gives any maximum of the density on a bond between two like atoms of a non-metal or metalloid to those atoms.", "Electrons between the atoms, as in an electride, count as an atom's unless the density has a maximum there.", "The values leave out spin–orbit coupling."], "structure": {"cell": {"a": 4.498, "c": 16.624}, "sites": [["Ba", "3a", 0, 0, 0], ["Rh", "6c", 0, 0, 0.1947], ["Sb", "3b", 0, 0, 0.5]], "relaxed_in": "r²SCAN+rVV10", "starting_structure": "a calculated one from the Alexandria database"}, "values": {"mean_charges_e": {"Ba": 1.26, "Rh": -0.63, "Sb": 0.0}, "mean_basin_volumes_Å3": {"Ba": 27.6, "Rh": 22.1, "Sb": 25.3}}, "ground_state": {"method": "r²SCAN+rVV10", "program": "our DFT code", "energy_above_hull_meV_per_atom": 81, "magnetic_order": "none"}, "run_times": {"this_property": ["Our DFT code, r²SCAN+rVV10 single point with Bader charges (4 atoms, 2,560 k-points): 28 s on 4 vCPUs (AMD EPYC)."]}}